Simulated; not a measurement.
{"material": "In₀.₁₂₅Al₀.₅Ga₀.₃₇₅N/Al₀.₁₂₅Ga₀.₈₇₅N on GaN(0001)", "family": "junctions of wurtzite nitrides and oxides", "design": {"substrate": "GaN", "face": "0001", "first": "In0.125Al0.5Ga0.375N", "second": "Al0.125Ga0.875N"}, "junction": "In₀.₁₂₅Al₀.₅Ga₀.₃₇₅N/Al₀.₁₂₅Ga₀.₈₇₅N on GaN(0001)", "substrate": "GaN", "face": "0001", "method": "VASP. Each layer is strained to the substrate's lattice and relaxed in r²SCAN+rVV10. Its band edges are HSE06's, plus the shift that spin–orbit coupling gives the valence edge in r²SCAN. A superlattice of the two, relaxed in r²SCAN, lines them up. An alloy's conduction edge is the centre of its lowest unfolded valley.", "check_against_measurements": {"summary": "Against ten measured wurtzite junctions, all with GaN or ZnO as one side, changes in the barrier for holes were worse than predicting none. That comes from ScAlN on GaN, which missed a second-hand value (Jin et al., 2020, as quoted by Lonergan et al., 2026) by 0.79 eV. Our DFT code gives the same barrier within 0.01, and the cause is unchecked. Scandium was left out of these rules after that was seen. The other nine missed by 0.07 on average, where their measured barriers average only 0.11 and none is over 0.25, so they miss the bar too. Of four barriers for electrons, two came out at about half the measured value, and one at over twice it. Larger barriers are unchecked, and the gaps weren't scored.", "properties": {"barrier for electrons": {"bar": "missed, with only four measured junctions against the six needed, which were 0.18 eV off on barriers that average 0.33", "least_change_taken_as_resolved": "0.35 eV"}, "barrier for holes": {"bar": "missed, with an error in a change of 0.25 eV, or 0.09 without one junction with scandium, where predicting no change has 0.17 and the bar is half of that", "least_change_taken_as_resolved": "0.35 eV"}}, "failed": {"barrier for holes, counting one junction with scandium, which was then left out of the family": "an error in a change of 0.25 eV, against a bar of 0.09 and 0.17 for predicting no change"}}, "limits": "The atoms are at rest and the interfaces abrupt. Each layer is taken as coherent and uniform, whether or not it could be grown so. This method's gaps are mostly too small, by up to about 0.3 eV in cubic III–V compounds, 0.5 in cubic II–VI ones and 0.9 in ZnO, so it can close a narrow gap that is really open. On this polar face the layers' polarisation gives them fields. The barriers are the steps at the interfaces, without those. An alloy's small cell can split its top valence bands without any strain, which lifts its valence edge. The small cell also mixes the valleys, so the conduction edge can lie 0.3 eV above the cell's lowest level, and is then uncertain by about 0.1. The line-up is the mean over two cuts of the alloy's cell, of which the first is shown.", "definition": "A barrier is the step in energy that a carrier meets in passing from the first layer into the second, as the mean of the superlattice's two interfaces. For electrons it is the second layer's conduction edge less the first's, and for holes the first layer's valence edge less the second's.", "barriers_eV": {"HSE06": {"electrons": -0.031, "holes": -0.011}, "HSE06 with spin–orbit coupling": {"electrons": -0.031, "holes": -0.012}}, "alignment_as_calculated": "of type I, with both carriers in the second layer, though its smaller barrier is near enough to zero for the method's error to change the type", "fields_along_0001_in_the_superlattices_layers_MV_per_cm": [1.1, -0.2], "first_layer": {"material": "In0.125Al0.5Ga0.375N", "cell": "one special quasirandom structure of 32 atoms", "unstrained_a_by_Vegards_law_A": 3.187, "mean_strain_in_plane_percent": -0.16, "strain_along_growth_axis_percent": 0.31, "mean_tensile_stress_in_plane_GPa": -0.4, "mean_bond_lengths_A": {"Al–N": 1.902, "Ga–N": 1.956, "In–N": 2.096}, "band_gap_eV": {"HSE06": 3.508, "HSE06 with spin–orbit coupling": 3.509}, "HSE06_valleys_above_conduction_edge_eV": {"Γ": [0.0], "U": [1.86, 1.82, 1.87], "K": [2.48], "M": [2.68, 2.69, 2.77]}, "r2SCAN_splitting_of_top_two_valence_bands_by_strain_and_the_cells_low_symmetry_eV": 0.135, "structure_before_relaxing": {"cell_A": [[6.364, 0.0, 0.0], [-3.182, 5.511, 0.0], [0.0, 0.0, 10.294]], "symbols": ["Al", "N", "Ga", "N", "Ga", "N", "Al", "N", "Ga", "N", "Al", "N", "In", "N", "Al", "N", "Al", "N", "Ga", "N", "Ga", "N", "Al", "N", "Al", "N", "In", "N", "Al", "N", "Ga", "N"], "positions_A": [[0.0, 1.837, 1.287], [0.0, 1.837, 3.217], [1.591, 0.919, 3.86], [1.591, 0.919, 0.643], [0.0, 1.837, 6.434], [0.0, 1.837, 8.364], [1.591, 0.919, 9.007], [1.591, 0.919, 5.79], [-1.591, 4.593, 1.287], [-1.591, 4.593, 3.217], [0.0, 3.674, 3.86], [0.0, 3.674, 0.643], [-1.591, 4.593, 6.434], [-1.591, 4.593, 8.364], [0.0, 3.674, 9.007], [0.0, 3.674, 5.79], [3.182, 1.837, 1.287], [3.182, 1.837, 3.217], [4.773, 0.919, 3.86], [4.773, 0.919, 0.643], [3.182, 1.837, 6.434], [3.182, 1.837, 8.364], [4.773, 0.919, 9.007], [4.773, 0.919, 5.79], [1.591, 4.593, 1.287], [1.591, 4.593, 3.217], [3.182, 3.674, 3.86], [3.182, 3.674, 0.643], [1.591, 4.593, 6.434], [1.591, 4.593, 8.364], [3.182, 3.674, 9.007], [3.182, 3.674, 5.79]]}, "structure_after_relaxing": {"cell_A": [[6.364, 0.0, 0.0], [-3.182, 5.511, 0.0], [0.0, 0.0, 10.316]], "symbols": ["Al", "N", "Ga", "N", "Ga", "N", "Al", "N", "Ga", "N", "Al", "N", "In", "N", "Al", "N", "Al", "N", "Ga", "N", "Ga", "N", "Al", "N", "Al", "N", "In", "N", "Al", "N", "Ga", "N"], "positions_A": [[-0.009, 1.838, 1.255], [-0.013, 1.874, 3.165], [1.597, 0.937, 3.791], [1.578, 0.974, 0.651], [0.01, 1.852, 6.438], [-0.003, 1.842, 8.436], [1.575, 0.937, 9.083], [1.597, 1.035, 5.736], [-1.568, 4.601, 1.24], [-1.464, 4.621, 3.195], [0.025, 3.673, 3.8], [0.048, 3.639, 0.636], [-1.546, 4.605, 6.498], [-1.56, 4.616, 8.623], [0.01, 3.663, 9.072], [0.143, 3.644, 5.702], [3.191, 1.812, 1.225], [3.199, 1.72, 3.092], [4.769, 0.907, 3.833], [4.785, 0.919, 0.618], [3.18, 1.819, 6.498], [3.172, 1.785, 8.467], [4.774, 0.915, 9.03], [4.776, 0.875, 5.829], [1.57, 4.61, 1.241], [1.464, 4.636, 3.11], [3.159, 3.662, 3.844], [3.138, 3.655, 0.716], [1.572, 4.588, 6.482], [1.529, 4.617, 8.398], [3.149, 3.671, 9.068], [3.063, 3.641, 5.961]]}}, "second_layer": {"material": "Al0.125Ga0.875N", "cell": "one special quasirandom structure of 32 atoms", "unstrained_a_by_Vegards_law_A": 3.172, "mean_strain_in_plane_percent": 0.32, "strain_along_growth_axis_percent": -0.09, "mean_tensile_stress_in_plane_GPa": 1.6, "mean_bond_lengths_A": {"Al–N": 1.899, "Ga–N": 1.949}, "band_gap_eV": {"HSE06": 3.467, "HSE06 with spin–orbit coupling": 3.466}, "HSE06_valleys_above_conduction_edge_eV": {"Γ": [0.0], "U": [2.03, 2.03, 2.03], "K": [2.87], "M": [2.89, 2.9, 2.89]}, "r2SCAN_splitting_of_top_two_valence_bands_by_strain_and_the_cells_low_symmetry_eV": 0.006, "structure_before_relaxing": {"cell_A": [[6.364, 0.0, 0.0], [-3.182, 5.511, 0.0], [0.0, 0.0, 10.291]], "symbols": ["Al", "N", "Ga", "N", "Ga", "N", "Ga", "N", "Ga", "N", "Al", "N", "Ga", "N", "Ga", "N", "Ga", "N", "Ga", "N", "Ga", "N", "Ga", "N", "Ga", "N", "Ga", "N", "Ga", "N", "Ga", "N"], "positions_A": [[0.0, 1.837, 1.286], [0.0, 1.837, 3.216], [1.591, 0.919, 3.859], [1.591, 0.919, 0.643], [0.0, 1.837, 6.432], [0.0, 1.837, 8.361], [1.591, 0.919, 9.004], [1.591, 0.919, 5.788], [-1.591, 4.593, 1.286], [-1.591, 4.593, 3.216], [0.0, 3.674, 3.859], [0.0, 3.674, 0.643], [-1.591, 4.593, 6.432], [-1.591, 4.593, 8.361], [0.0, 3.674, 9.004], [0.0, 3.674, 5.788], [3.182, 1.837, 1.286], [3.182, 1.837, 3.216], [4.773, 0.919, 3.859], [4.773, 0.919, 0.643], [3.182, 1.837, 6.432], [3.182, 1.837, 8.361], [4.773, 0.919, 9.004], [4.773, 0.919, 5.788], [1.591, 4.593, 1.286], [1.591, 4.593, 3.216], [3.182, 3.674, 3.859], [3.182, 3.674, 0.643], [1.591, 4.593, 6.432], [1.591, 4.593, 8.361], [3.182, 3.674, 9.004], [3.182, 3.674, 5.788]]}, "structure_after_relaxing": {"cell_A": [[6.364, 0.0, 0.0], [-3.182, 5.511, 0.0], [0.0, 0.0, 10.3]], "symbols": ["Al", "N", "Ga", "N", "Ga", "N", "Ga", "N", "Ga", "N", "Al", "N", "Ga", "N", "Ga", "N", "Ga", "N", "Ga", "N", "Ga", "N", "Ga", "N", "Ga", "N", "Ga", "N", "Ga", "N", "Ga", "N"], "positions_A": [[0.0, 1.84, 1.289], [-0.0, 1.879, 3.19], [1.584, 0.922, 3.846], [1.553, 0.937, 0.676], [0.0, 1.844, 6.422], [-0.0, 1.839, 8.37], [1.587, 0.919, 9.016], [1.589, 0.919, 5.796], [-1.587, 4.592, 1.289], [-1.556, 4.574, 3.244], [-0.0, 3.668, 3.84], [0.0, 3.633, 0.67], [-1.582, 4.589, 6.421], [-1.586, 4.593, 8.376], [-0.0, 3.671, 9.018], [-0.0, 3.671, 5.739], [3.182, 1.836, 1.28], [3.182, 1.838, 3.225], [4.78, 0.922, 3.846], [4.811, 0.937, 0.676], [3.182, 1.835, 6.431], [3.182, 1.834, 8.385], [4.777, 0.919, 9.016], [4.775, 0.919, 5.796], [1.587, 4.592, 1.289], [1.556, 4.574, 3.244], [3.182, 3.676, 3.855], [3.182, 3.677, 0.654], [1.582, 4.589, 6.421], [1.586, 4.593, 8.376], [3.182, 3.676, 9.005], [3.182, 3.674, 5.805]]}}, "superlattice_before_relaxing": {"cell_A": [[6.364, 0.0, 0.0], [-3.182, 5.511, 0.0], [0.0, 0.0, 30.924]], "symbols": ["Al", "N", "Ga", "N", "Ga", "N", "Al", "N", "Ga", "N", "Al", "N", "In", "N", "Al", "N", "Al", "N", "Ga", "N", "Ga", "N", "Al", "N", "Al", "N", "In", "N", "Al", "N", "Ga", "N", "Al", "N", "Ga", "N", "Ga", "N", "Al", "N", "Al", "N", "Ga", "N", "Al", "N", "In", "N", "Al", "N", "Ga", "N", "Ga", "N", "Ga", "N", "Ga", "N", "Al", "N", "Ga", "N", "Ga", "N", "Ga", "N", "Ga", "N", "Ga", "N", "Ga", "N", "Ga", "N", "Ga", "N", "Ga", "N", "Ga", "N", "Al", "N", "Ga", "N", "Ga", "N", "Al", "N", "Ga", "N", "Ga", "N", "Ga", "N", "Ga", "N"], "positions_A": [[-0.009, 1.838, 1.255], [-0.013, 1.874, 3.165], [1.597, 0.937, 3.791], [1.578, 0.974, 0.651], [0.01, 1.852, 6.438], [-0.003, 1.842, 8.436], [1.575, 0.937, 9.083], [1.597, 1.035, 5.736], [-1.568, 4.601, 1.24], [-1.464, 4.621, 3.195], [0.025, 3.673, 3.8], [0.048, 3.639, 0.636], [-1.546, 4.605, 6.498], [-1.56, 4.616, 8.623], [0.01, 3.663, 9.072], [0.143, 3.644, 5.702], [3.191, 1.812, 1.225], [3.199, 1.72, 3.092], [4.769, 0.907, 3.833], [4.785, 0.919, 0.618], [3.18, 1.819, 6.498], [3.172, 1.785, 8.467], [4.774, 0.915, 9.03], [4.776, 0.875, 5.829], [1.57, 4.61, 1.241], [1.464, 4.636, 3.11], [3.159, 3.662, 3.844], [3.138, 3.655, 0.716], [1.572, 4.588, 6.482], [1.529, 4.617, 8.398], [3.149, 3.671, 9.068], [3.063, 3.641, 5.961], [-0.009, 1.838, 11.571], [-0.013, 1.874, 13.481], [1.597, 0.937, 14.107], [1.578, 0.974, 10.967], [-1.568, 4.601, 11.555], [-1.464, 4.621, 13.511], [0.025, 3.673, 14.115], [0.048, 3.639, 10.952], [3.191, 1.812, 11.541], [3.199, 1.72, 13.407], [4.769, 0.907, 14.149], [4.785, 0.919, 10.934], [1.57, 4.61, 11.556], [1.464, 4.636, 13.426], [3.159, 3.662, 14.16], [3.138, 3.655, 11.032], [0.0, 1.84, 16.762], [0.0, 1.879, 18.663], [1.584, 0.922, 19.319], [1.553, 0.937, 16.149], [0.0, 1.844, 21.896], [0.0, 1.839, 23.843], [1.587, 0.919, 24.489], [1.589, 0.919, 21.269], [-1.587, 4.592, 16.763], [-1.556, 4.574, 18.718], [0.0, 3.668, 19.313], [0.0, 3.633, 16.143], [-1.582, 4.589, 21.894], [-1.586, 4.593, 23.849], [0.0, 3.671, 24.491], [0.0, 3.671, 21.212], [3.182, 1.836, 16.753], [3.182, 1.838, 18.698], [4.78, 0.922, 19.319], [4.811, 0.937, 16.149], [3.182, 1.835, 21.904], [3.182, 1.834, 23.858], [4.777, 0.919, 24.489], [4.775, 0.919, 21.269], [1.587, 4.592, 16.763], [1.556, 4.574, 18.718], [3.182, 3.676, 19.328], [3.182, 3.677, 16.128], [1.582, 4.589, 21.894], [1.586, 4.593, 23.849], [3.182, 3.676, 24.479], [3.182, 3.674, 21.278], [0.0, 1.84, 27.063], [0.0, 1.879, 28.964], [1.584, 0.922, 29.62], [1.553, 0.937, 26.449], [-1.587, 4.592, 27.063], [-1.556, 4.574, 29.018], [0.0, 3.668, 29.614], [0.0, 3.633, 26.443], [3.182, 1.836, 27.053], [3.182, 1.838, 28.999], [4.78, 0.922, 29.62], [4.811, 0.937, 26.449], [1.587, 4.592, 27.063], [1.556, 4.574, 29.018], [3.182, 3.676, 29.629], [3.182, 3.677, 26.428]]}, "superlattice_after_relaxing": {"cell_A": [[6.364, 0.0, 0.0], [-3.182, 5.511, 0.0], [0.0, 0.0, 30.924]], "symbols": ["Al", "N", "Ga", "N", "Ga", "N", "Al", "N", "Ga", "N", "Al", "N", "In", "N", "Al", "N", "Al", "N", "Ga", "N", "Ga", "N", "Al", "N", "Al", "N", "In", "N", "Al", "N", "Ga", "N", "Al", "N", "Ga", "N", "Ga", "N", "Al", "N", "Al", "N", "Ga", "N", "Al", "N", "In", "N", "Al", "N", "Ga", "N", "Ga", "N", "Ga", "N", "Ga", "N", "Al", "N", "Ga", "N", "Ga", "N", "Ga", "N", "Ga", "N", "Ga", "N", "Ga", "N", "Ga", "N", "Ga", "N", "Ga", "N", "Ga", "N", "Al", "N", "Ga", "N", "Ga", "N", "Al", "N", "Ga", "N", "Ga", "N", "Ga", "N", "Ga", "N"], "positions_A": [[-0.003, 1.843, 1.245], [-0.009, 1.877, 3.157], [1.598, 0.936, 3.79], [1.584, 0.959, 0.658], [0.008, 1.851, 6.436], [-0.008, 1.842, 8.436], [1.573, 0.939, 9.081], [1.596, 1.034, 5.736], [-1.562, 4.593, 1.245], [-1.462, 4.617, 3.197], [0.028, 3.671, 3.801], [0.038, 3.641, 0.589], [-1.547, 4.604, 6.5], [-1.563, 4.616, 8.625], [0.008, 3.663, 9.073], [0.143, 3.644, 5.703], [3.192, 1.815, 1.222], [3.196, 1.723, 3.088], [4.769, 0.904, 3.814], [4.787, 0.921, 0.66], [3.18, 1.818, 6.495], [3.17, 1.785, 8.467], [4.771, 0.916, 9.037], [4.776, 0.873, 5.819], [1.571, 4.6, 1.218], [1.463, 4.627, 3.093], [3.158, 3.663, 3.844], [3.153, 3.655, 0.691], [1.571, 4.589, 6.482], [1.527, 4.619, 8.399], [3.145, 3.67, 9.071], [3.061, 3.641, 5.961], [-0.008, 1.841, 11.577], [-0.007, 1.878, 13.487], [1.59, 0.921, 14.137], [1.574, 0.978, 10.962], [-1.57, 4.606, 11.545], [-1.464, 4.628, 13.488], [0.002, 3.679, 14.127], [0.046, 3.64, 10.951], [3.181, 1.812, 11.55], [3.183, 1.719, 13.42], [4.767, 0.914, 14.14], [4.78, 0.92, 10.945], [1.563, 4.608, 11.566], [1.455, 4.632, 13.443], [3.171, 3.672, 14.147], [3.132, 3.655, 11.036], [-0.001, 1.847, 16.722], [-0.0, 1.885, 18.639], [1.58, 0.923, 19.318], [1.555, 0.938, 16.115], [0.001, 1.844, 21.9], [0.002, 1.84, 23.849], [1.59, 0.919, 24.491], [1.587, 0.92, 21.27], [-1.564, 4.596, 16.76], [-1.544, 4.578, 18.719], [-0.0, 3.667, 19.32], [0.003, 3.633, 16.047], [-1.583, 4.589, 21.892], [-1.584, 4.593, 23.85], [0.002, 3.673, 24.493], [0.001, 3.669, 21.216], [3.181, 1.817, 16.769], [3.182, 1.827, 18.71], [4.785, 0.924, 19.319], [4.807, 0.935, 16.116], [3.183, 1.837, 21.899], [3.184, 1.835, 23.858], [4.779, 0.919, 24.49], [4.779, 0.92, 21.271], [1.564, 4.595, 16.769], [1.545, 4.578, 18.723], [3.183, 3.678, 19.31], [3.18, 3.675, 16.261], [1.585, 4.589, 21.891], [1.588, 4.593, 23.85], [3.184, 3.677, 24.48], [3.183, 3.675, 21.27], [0.003, 1.84, 27.061], [0.002, 1.879, 28.958], [1.581, 0.926, 29.627], [1.557, 0.937, 26.455], [-1.585, 4.592, 27.072], [-1.555, 4.573, 29.035], [0.005, 3.663, 29.618], [0.002, 3.635, 26.449], [3.185, 1.837, 27.059], [3.186, 1.838, 29.009], [4.789, 0.924, 29.626], [4.813, 0.937, 26.453], [1.591, 4.593, 27.068], [1.561, 4.574, 29.026], [3.183, 3.676, 29.648], [3.185, 3.678, 26.433]]}, "run_times": ["r²SCAN+rVV10 relaxation of a strained layer in VASP, 2 runs (32 atoms): 1,412 to 1,562 s each on 16 vCPUs (AMD EPYC).", "r²SCAN and HSE06 levels of a strained layer in VASP, 2 runs (32 atoms): 2,046 to 2,691 s each on 16 vCPUs (AMD EPYC, Intel Xeon).", "r²SCAN levels of a strained layer, without and with spin–orbit coupling, in VASP, 2 runs (32 atoms): 566 to 847 s each on 16 vCPUs (AMD EPYC, Intel Xeon).", "r²SCAN relaxation of the superlattice in VASP, 2 runs (96 atoms): 3,053 to 3,219 s each on 60 vCPUs (AMD EPYC, Intel Xeon)."]}